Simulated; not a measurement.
{"material": "amorphous Sm₀.₇Si₀.₃O₁.₆₅ on GaN", "family": "amorphous insulators on GaN and silicon carbide", "design": {"channel": "GaN", "host": "Sm", "guest": "Si", "share": 0.3, "nitrogen": 0}, "what": "one periodic stack of amorphous Sm₀.₇Si₀.₃O₁.₆₅ and GaN(0001), with two interfaces", "formula": "Ga120Sm28H18N120O75Si12", "method": "Quenched from the melt with the learned potential PET-MAD, and partly relaxed in r²SCAN (our DFT code) with the channel's inner planes held. The barriers use this stack's line-up, HSE06 edges for the channel, and dielectric-dependent PBE0 edges for the vibrating glass. The channel is two mirrored halves, whose backs are capped with hydrogen and face each other across a gap.", "check_against_measurements": {"summary": "Barriers for holes were compared with 18 photoemission values from three groups, mostly of simple oxides on GaN. A change of insulator within one group's values was 0.63 eV off, against 1.03 eV for predicting no change, but among the metal oxides alone it was hardly better than predicting no change. Barriers for electrons failed the same check (1.6 eV off, no better than no change), and oxynitrides, the interface's own dipole and the other properties are unchecked.", "properties": {"barrier for holes": {"bar": "missed, with an error in a change of 0.63 eV, where 0.5 was allowed and predicting no change gives 1.03", "least_change_taken_as_resolved": "0.65 eV"}}, "failed": {"barrier for electrons": "an error in a change of 1.63 eV, against a bar of 0.50 and 1.60 for predicting no change"}}, "known_limit": "Against 12 measured cases on GaN and SiC, ten of this method's conduction edges were within about 0.8 eV, as often high as low. MgO's was about 3 eV too low, and that of an oxide of Al and Ti 1.5 eV too high. So a change in the barrier for electrons between insulators was no better than predicting none. Where our DFT code holds a lanthanide's 4f shell in the core, it uses pslibrary's PAW files with an added f projector. That projector was set by agreement with VASP, so a repeat in VASP isn't wholly independent.", "caveats": ["The learned potential treated Sm as Y. DFT has Sm with its 4f shell in the core, so the edges leave out any 4f levels.", "By our own rule, a cell is partly crystallised if its cations' strongest Bragg peak is over half a perfect crystal's. Glassy ones have 0.15 to 0.4 of it, and some lie between.", "The hybrid's gaps of these glasses can miss those of real films by about 2 eV either way. Silica's is 9.9 eV against a measured 8.9 (Afanas'ev and Stesmans, 2000), and MgO's barriers on GaN are 2.3 eV for holes and 0.1 for electrons, against a measured 1.2 and 2.8 (Supardan and colleagues, 2019)."], "quench_ps": 13.8, "partly_crystallised": false, "strongest_bragg_peak_of_the_cations": 0.201, "barriers_ev": {"electrons": 2.174, "holes": 0.773}, "r2scan_gap_at_one_k_point_ev": 2.118, "largest_force_left_ev_angstrom": 0.283, "structure_from_learned_potential": {"lattice_angstrom": [[9.567, 5.524, 0.0], [-9.567, 5.524, 0.0], [0.0, 0.0, 46.682]], "sites_fractional": [["Ga", 0.0088, 0.511, 0.6], ["Ga", 0.1707, 0.8424, 0.5987], ["Ga", 0.0031, 0.0071, 0.6005], ["Ga", 0.1639, 0.3396, 0.5989], ["Ga", 0.3327, 0.6782, 0.6026], ["Ga", 0.3358, 0.1788, 0.6019], ["Ga", 0.5002, 0.5041, 0.6036], ["Ga", 0.6685, 0.8392, 0.5942], ["Ga", 0.5034, 0.0148, 0.6048], ["Ga", 0.6708, 0.3446, 0.6012], ["Ga", 0.8409, 0.6742, 0.6007], ["Ga", 0.8389, 0.175, 0.6005], ["N", 0.1719, 0.6784, 0.5856], ["N", 0.3386, 0.0109, 0.588], ["N", 0.1672, 0.1726, 0.5868], ["N", 0.3358, 0.5099, 0.5889], ["N", 0.5031, 0.8449, 0.589], ["N", 0.5029, 0.342, 0.5873], ["N", 0.6697, 0.6711, 0.5885], ["N", 0.8357, 0.0065, 0.587], ["N", 0.6708, 0.1743, 0.5884], ["N", 0.84, 0.5094, 0.5871], ["N", 0.0016, 0.84, 0.5861], ["N", 0.9991, 0.3398, 0.5857], ["Ga", 0.1671, 0.6678, 0.5447], ["Ga", 0.3347, 0.0021, 0.5459], ["Ga", 0.1674, 0.1672, 0.5453], ["Ga", 0.3342, 0.5018, 0.5463], ["Ga", 0.4979, 0.835, 0.5456], ["Ga", 0.5002, 0.334, 0.5458], ["Ga", 0.6668, 0.6649, 0.5452], ["Ga", 0.8355, 0.0025, 0.5445], ["Ga", 0.6667, 0.1674, 0.5462], ["Ga", 0.8344, 0.5008, 0.5454], ["Ga", 0.0002, 0.8338, 0.5449], ["Ga", 0.9997, 0.3342, 0.5446], ["N", 0.0, 0.5, 0.5317], ["N", 0.1667, 0.8333, 0.5317], ["N", 0.0, 0.0, 0.5317], ["N", 0.1667, 0.3333, 0.5317], ["N", 0.3333, 0.6667, 0.5317], ["N", 0.3333, 0.1667, 0.5317], ["N", 0.5, 0.5, 0.5317], ["N", 0.6667, 0.8333, 0.5317], ["N", 0.5, 0.0, 0.5317], ["N", 0.6667, 0.3333, 0.5317], ["N", 0.8333, 0.6667, 0.5317], ["N", 0.8333, 0.1667, 0.5317], ["Ga", 0.0, 0.5, 0.4898], ["Ga", 0.1667, 0.8333, 0.4898], ["Ga", 0.0, 0.0, 0.4898], ["Ga", 0.1667, 0.3333, 0.4898], ["Ga", 0.3333, 0.6667, 0.4898], ["Ga", 0.3333, 0.1667, 0.4898], ["Ga", 0.5, 0.5, 0.4898], ["Ga", 0.6667, 0.8333, 0.4898], ["Ga", 0.5, 0.0, 0.4898], ["Ga", 0.6667, 0.3333, 0.4898], ["Ga", 0.8333, 0.6667, 0.4898], ["Ga", 0.8333, 0.1667, 0.4898], ["N", 0.1667, 0.6667, 0.4761], ["N", 0.3333, 1.0, 0.4761], ["N", 0.1667, 0.1667, 0.4761], ["N", 0.3333, 0.5, 0.4761], ["N", 0.5, 0.8333, 0.4761], ["N", 0.5, 0.3333, 0.4761], ["N", 0.6667, 0.6667, 0.4761], ["N", 0.8333, 1.0, 0.4761], ["N", 0.6667, 0.1667, 0.4761], ["N", 0.8333, 0.5, 0.4761], ["N", 0.0, 0.8333, 0.4761], ["N", 1.0, 0.3333, 0.4761], ["Ga", 0.1667, 0.6667, 0.4341], ["Ga", 0.3333, 1.0, 0.4341], ["Ga", 0.1667, 0.1667, 0.4341], ["Ga", 0.3333, 0.5, 0.4341], ["Ga", 0.5, 0.8333, 0.4341], ["Ga", 0.5, 0.3333, 0.4341], ["Ga", 0.6667, 0.6667, 0.4341], ["Ga", 0.8333, 1.0, 0.4341], ["Ga", 0.6667, 0.1667, 0.4341], ["Ga", 0.8333, 0.5, 0.4341], ["Ga", 0.0, 0.8333, 0.4341], ["Ga", 1.0, 0.3333, 0.4341], ["N", 0.0, 0.5, 0.4204], ["N", 0.1667, 0.8333, 0.4204], ["N", 0.0, 0.0, 0.4204], ["N", 0.1667, 0.3333, 0.4204], ["N", 0.3333, 0.6667, 0.4204], ["N", 0.3333, 0.1667, 0.4204], ["N", 0.5, 0.5, 0.4204], ["N", 0.6667, 0.8333, 0.4204], ["N", 0.5, 0.0, 0.4204], ["N", 0.6667, 0.3333, 0.4204], ["N", 0.8333, 0.6667, 0.4204], ["N", 0.8333, 0.1667, 0.4204], ["Ga", 0.0, 0.5, 0.3785], ["Ga", 0.1667, 0.8333, 0.3785], ["Ga", 0.0, 0.0, 0.3785], ["Ga", 0.1667, 0.3333, 0.3785], ["Ga", 0.3333, 0.6667, 0.3785], ["Ga", 0.3333, 0.1667, 0.3785], ["Ga", 0.5, 0.5, 0.3785], ["Ga", 0.6667, 0.8333, 0.3785], ["Ga", 0.5, 0.0, 0.3785], ["Ga", 0.6667, 0.3333, 0.3785], ["Ga", 0.8333, 0.6667, 0.3785], ["Ga", 0.8333, 0.1667, 0.3785], ["N", 0.1667, 0.6667, 0.3648], ["N", 0.3333, 1.0, 0.3648], ["N", 0.1667, 0.1667, 0.3648], ["N", 0.3333, 0.5, 0.3648], ["N", 0.5, 0.8333, 0.3648], ["N", 0.5, 0.3333, 0.3648], ["N", 0.6667, 0.6667, 0.3648], ["N", 0.8333, 1.0, 0.3648], ["N", 0.6667, 0.1667, 0.3648], ["N", 0.8333, 0.5, 0.3648], ["N", 0.0, 0.8333, 0.3648], ["N", 1.0, 0.3333, 0.3648], ["H", 0.3333, 1.0, 0.3429], ["H", 0.1667, 0.1667, 0.3429], ["H", 0.3333, 0.5, 0.3429], ["H", 0.5, 0.8333, 0.3429], ["H", 0.6667, 0.6667, 0.3429], ["H", 0.6667, 0.1667, 0.3429], ["H", 0.8333, 0.5, 0.3429], ["H", 0.0, 0.8333, 0.3429], ["H", 1.0, 0.3333, 0.3429], ["Ga", 0.9991, 0.4936, 0.9986], ["Ga", 0.1654, 0.8287, 0.9988], ["Ga", 0.0024, 0.9944, 0.001], ["Ga", 0.1573, 0.3222, 0.001], ["Ga", 0.3311, 0.6592, 0.0007], ["Ga", 0.3307, 0.1619, 0.0013], ["Ga", 0.4958, 0.4913, 0.9986], ["Ga", 0.6657, 0.8277, 0.999], ["Ga", 0.4941, 0.9893, 0.9997], ["Ga", 0.6672, 0.3365, 0.0014], ["Ga", 0.835, 0.6651, 1.0], ["Ga", 0.8282, 0.1652, 0.9995], ["N", 0.1665, 0.6638, 0.0128], ["N", 0.3327, 0.9942, 0.0137], ["N", 0.165, 0.1614, 0.0151], ["N", 0.3294, 0.4914, 0.0129], ["N", 0.499, 0.8277, 0.014], ["N", 0.4974, 0.3289, 0.014], ["N", 0.6619, 0.6599, 0.0126], ["N", 0.8331, 0.9965, 0.0121], ["N", 0.659, 0.1621, 0.0125], ["N", 0.8343, 0.4973, 0.0144], ["N", 0.0025, 0.8307, 0.0146], ["N", 0.9939, 0.327, 0.0146], ["Ga", 0.1663, 0.6665, 0.055], ["Ga", 0.3332, 0.9988, 0.0555], ["Ga", 0.1664, 0.1661, 0.0562], ["Ga", 0.3332, 0.4987, 0.0553], ["Ga", 0.5001, 0.8328, 0.0556], ["Ga", 0.4997, 0.3331, 0.0557], ["Ga", 0.666, 0.6656, 0.0549], ["Ga", 0.8335, 0.9997, 0.0549], ["Ga", 0.6656, 0.166, 0.0552], ["Ga", 0.8343, 0.5001, 0.0556], ["Ga", 0.0008, 0.833, 0.0558], ["Ga", 0.9991, 0.333, 0.0557], ["N", 0.0, 0.5, 0.0693], ["N", 0.1667, 0.8333, 0.0693], ["N", 0.0, 0.0, 0.0693], ["N", 0.1667, 0.3333, 0.0693], ["N", 0.3333, 0.6667, 0.0693], ["N", 0.3333, 0.1667, 0.0693], ["N", 0.5, 0.5, 0.0693], ["N", 0.6667, 0.8333, 0.0693], ["N", 0.5, 0.0, 0.0693], ["N", 0.6667, 0.3333, 0.0693], ["N", 0.8333, 0.6667, 0.0693], ["N", 0.8333, 0.1667, 0.0693], ["Ga", 0.0, 0.5, 0.1113], ["Ga", 0.1667, 0.8333, 0.1113], ["Ga", 0.0, 0.0, 0.1113], ["Ga", 0.1667, 0.3333, 0.1113], ["Ga", 0.3333, 0.6667, 0.1113], ["Ga", 0.3333, 0.1667, 0.1113], ["Ga", 0.5, 0.5, 0.1113], ["Ga", 0.6667, 0.8333, 0.1113], ["Ga", 0.5, 0.0, 0.1113], ["Ga", 0.6667, 0.3333, 0.1113], ["Ga", 0.8333, 0.6667, 0.1113], ["Ga", 0.8333, 0.1667, 0.1113], ["N", 0.1667, 0.6667, 0.125], ["N", 0.3333, 1.0, 0.125], ["N", 0.1667, 0.1667, 0.125], ["N", 0.3333, 0.5, 0.125], ["N", 0.5, 0.8333, 0.125], ["N", 0.5, 0.3333, 0.125], ["N", 0.6667, 0.6667, 0.125], ["N", 0.8333, 1.0, 0.125], ["N", 0.6667, 0.1667, 0.125], ["N", 0.8333, 0.5, 0.125], ["N", 0.0, 0.8333, 0.125], ["N", 1.0, 0.3333, 0.125], ["Ga", 0.1667, 0.6667, 0.1669], ["Ga", 0.3333, 1.0, 0.1669], ["Ga", 0.1667, 0.1667, 0.1669], ["Ga", 0.3333, 0.5, 0.1669], ["Ga", 0.5, 0.8333, 0.1669], ["Ga", 0.5, 0.3333, 0.1669], ["Ga", 0.6667, 0.6667, 0.1669], ["Ga", 0.8333, 1.0, 0.1669], ["Ga", 0.6667, 0.1667, 0.1669], ["Ga", 0.8333, 0.5, 0.1669], ["Ga", 0.0, 0.8333, 0.1669], ["Ga", 1.0, 0.3333, 0.1669], ["N", 0.0, 0.5, 0.1806], ["N", 0.1667, 0.8333, 0.1806], ["N", 0.0, 0.0, 0.1806], ["N", 0.1667, 0.3333, 0.1806], ["N", 0.3333, 0.6667, 0.1806], ["N", 0.3333, 0.1667, 0.1806], ["N", 0.5, 0.5, 0.1806], ["N", 0.6667, 0.8333, 0.1806], ["N", 0.5, 0.0, 0.1806], ["N", 0.6667, 0.3333, 0.1806], ["N", 0.8333, 0.6667, 0.1806], ["N", 0.8333, 0.1667, 0.1806], ["Ga", 0.0, 0.5, 0.2225], ["Ga", 0.1667, 0.8333, 0.2225], ["Ga", 0.0, 0.0, 0.2225], ["Ga", 0.1667, 0.3333, 0.2225], ["Ga", 0.3333, 0.6667, 0.2225], ["Ga", 0.3333, 0.1667, 0.2225], ["Ga", 0.5, 0.5, 0.2225], ["Ga", 0.6667, 0.8333, 0.2225], ["Ga", 0.5, 0.0, 0.2225], ["Ga", 0.6667, 0.3333, 0.2225], ["Ga", 0.8333, 0.6667, 0.2225], ["Ga", 0.8333, 0.1667, 0.2225], ["N", 0.1667, 0.6667, 0.2363], ["N", 0.3333, 1.0, 0.2363], ["N", 0.1667, 0.1667, 0.2363], ["N", 0.3333, 0.5, 0.2363], ["N", 0.5, 0.8333, 0.2363], ["N", 0.5, 0.3333, 0.2363], ["N", 0.6667, 0.6667, 0.2363], ["N", 0.8333, 1.0, 0.2363], ["N", 0.6667, 0.1667, 0.2363], ["N", 0.8333, 0.5, 0.2363], ["N", 0.0, 0.8333, 0.2363], ["N", 1.0, 0.3333, 0.2363], ["H", 0.3333, 1.0, 0.2581], ["H", 0.1667, 0.1667, 0.2581], ["H", 0.3333, 0.5, 0.2581], ["H", 0.5, 0.8333, 0.2581], ["H", 0.6667, 0.6667, 0.2581], ["H", 0.6667, 0.1667, 0.2581], ["H", 0.8333, 0.5, 0.2581], ["H", 0.0, 0.8333, 0.2581], ["H", 1.0, 0.3333, 0.2581], ["O", 0.6424, 0.8284, 0.9595], ["O", 0.3599, 0.6619, 0.9609], ["O", 0.5075, 0.0586, 0.6433], ["Sm", 0.1833, 0.3731, 0.8044], ["Si", 0.5878, 0.5282, 0.8889], ["Sm", 0.0055, 0.3807, 0.8784], ["O", 0.2556, 0.4341, 0.7441], ["O", 0.4979, 0.8835, 0.7418], ["Sm", 0.6945, 0.3114, 0.7374], ["O", 0.6028, 0.6405, 0.8145], ["O", 0.8764, 0.0704, 0.7333], ["O", 0.3348, 0.4183, 0.8381], ["Si", 0.6092, 0.5659, 0.7289], ["Si", 0.4882, 0.0124, 0.7285], ["O", 0.6725, 0.5234, 0.9179], ["O", 0.8576, 0.9084, 0.7881], ["O", 0.9369, 0.35, 0.6794], ["Sm", 0.1834, 0.7348, 0.8194], ["O", 0.6136, 0.6778, 0.8781], ["O", 0.5087, 0.2585, 0.9182], ["O", 0.0893, 0.2499, 0.9036], ["O", 0.527, 0.041, 0.8952], ["O", 0.0624, 0.5252, 0.6369], ["O", 0.3462, 0.955, 0.7094], ["Sm", 0.14, 0.002, 0.7919], ["O", 0.1733, 0.6503, 0.7425], ["O", 0.2045, 0.5321, 0.8965], ["Si", 0.1763, 0.0048, 0.9488], ["Si", 0.0049, 0.8495, 0.6512], ["Si", 0.8908, 0.1867, 0.7569], ["O", 0.7571, 0.6558, 0.713], ["O", 0.0441, 0.8791, 0.6851], ["O", 0.7266, 0.8818, 0.8378], ["Sm", 0.868, 0.094, 0.819], ["O", 0.1279, 0.2931, 0.9627], ["O", 0.4243, 0.4538, 0.9005], ["Sm", 0.0468, 0.0339, 0.8799], ["Sm", 0.3533, 0.3008, 0.742], ["Si", 0.0014, 0.2737, 0.6598], ["O", 0.2463, 0.5924, 0.8002], ["O", 0.3107, 0.14, 0.9623], ["O", 0.1837, 0.8655, 0.9589], ["Sm", 0.9495, 0.1239, 0.9379], ["Sm", 0.1341, 0.7981, 0.722], ["Si", 0.1902, 0.6146, 0.6593], ["O", 0.5494, 0.2367, 0.8222], ["O", 0.5487, 0.8343, 0.7931], ["O", 0.1522, 0.8684, 0.6381], ["O", 0.8565, 0.6794, 0.9624], ["O", 0.6671, 0.3624, 0.9605], ["O", 0.6243, 0.1142, 0.7091], ["O", 0.2184, 0.8307, 0.8654], ["Sm", 0.8933, 0.556, 0.9357], ["Sm", 0.3235, 0.0372, 0.6667], ["O", 0.0226, 0.7751, 0.8036], ["O", 0.005, 0.488, 0.9604], ["Sm", 0.3617, 0.6633, 0.7601], ["O", 0.4841, 0.9486, 0.9579], ["O", 0.8694, 0.6987, 0.6418], ["O", 0.0104, 0.2097, 0.7795], ["O", 0.0694, 0.2261, 0.6855], ["Sm", 0.2999, 0.8719, 0.9102], ["Sm", 0.8544, 0.7792, 0.8258], ["O", 0.2777, 0.1825, 0.7006], ["Sm", 0.7064, 0.8839, 0.7573], ["Sm", 0.6398, 0.9191, 0.8789], ["Sm", 0.5326, 0.0563, 0.8008], ["Si", 0.495, 0.8058, 0.9481], ["O", 0.8495, 0.0032, 0.8969], ["O", 0.959, 0.7948, 0.8687], ["O", 0.1329, 0.3193, 0.6374], ["O", 0.0166, 0.2991, 0.8374], ["Sm", 0.7083, 0.2269, 0.6673], ["Sm", 0.315, 0.3613, 0.6694], ["O", 0.2399, 0.5174, 0.6772], ["O", 0.5904, 0.439, 0.7517], ["O", 0.0305, 0.0287, 0.8335], ["O", 0.6074, 0.4405, 0.8629], ["Sm", 0.1004, 0.4629, 0.7154], ["O", 0.9798, 0.9728, 0.6393], ["O", 0.0313, 0.9981, 0.9604], ["O", 0.3276, 0.1992, 0.6407], ["O", 0.6948, 0.3763, 0.6963], ["O", 0.3076, 0.9413, 0.8011], ["O", 0.7984, 0.3119, 0.9002], ["O", 0.7458, 0.1109, 0.7763], ["O", 0.1228, 0.9784, 0.7451], ["Sm", 0.0457, 0.0503, 0.71], ["O", 0.563, 0.6631, 0.7464], ["O", 0.1308, 0.6688, 0.6854], ["O", 0.183, 0.0041, 0.9139], ["O", 0.4714, 0.4433, 0.9586], ["O", 0.4643, 0.7689, 0.8447], ["Si", 0.5604, 0.3911, 0.9392], ["O", 0.6938, 0.377, 0.6393], ["Sm", 0.2647, 0.4387, 0.9318], ["Sm", 0.6856, 0.5298, 0.6697], ["Si", 0.5787, 0.7717, 0.822], ["O", 0.4981, 0.125, 0.7536], ["O", 0.4677, 0.7923, 0.9138], ["Sm", 0.4969, 0.3997, 0.8178], ["O", 0.508, 0.5082, 0.6426], ["O", 0.9059, 0.3281, 0.7431], ["O", 0.3235, 0.7255, 0.64], ["O", 0.0657, 0.6962, 0.9078], ["O", 0.8581, 0.1717, 0.6406], ["O", 0.799, 0.157, 0.9602], ["O", 0.0107, 0.5819, 0.8548], ["Si", 0.0524, 0.7202, 0.8742], ["Sm", 0.618, 0.2346, 0.8675], ["O", 0.3071, 0.2597, 0.788], ["Sm", 0.3736, 0.575, 0.8691], ["Sm", 0.6384, 0.1683, 0.934], ["O", 0.492, 0.4714, 0.7041], ["O", 0.6817, 0.0963, 0.8426]]}, "structure_after_r2scan": {"lattice_angstrom": [[9.567, 5.524, 0.0], [-9.567, 5.524, 0.0], [0.0, 0.0, 46.682]], "sites_fractional": [["Ga", 0.0067, 0.5064, 0.6004], ["Ga", 0.1663, 0.8364, 0.5988], ["Ga", 0.0018, 0.0029, 0.6016], ["Ga", 0.1618, 0.3348, 0.5986], ["Ga", 0.3299, 0.6742, 0.6037], ["Ga", 0.3348, 0.1721, 0.6016], ["Ga", 0.498, 0.4993, 0.6041], ["Ga", 0.6667, 0.8352, 0.5944], ["Ga", 0.5025, 0.0091, 0.604], ["Ga", 0.6681, 0.3397, 0.6023], ["Ga", 0.8352, 0.6677, 0.599], ["Ga", 0.8362, 0.1704, 0.6005], ["N", 0.1696, 0.6737, 0.5858], ["N", 0.3354, 0.0038, 0.5878], ["N", 0.1653, 0.1676, 0.5869], ["N", 0.3336, 0.5064, 0.5892], ["N", 0.5004, 0.8389, 0.5888], ["N", 0.5015, 0.338, 0.5874], ["N", 0.6652, 0.6664, 0.5878], ["N", 0.8351, 0.0023, 0.5873], ["N", 0.6694, 0.1713, 0.5882], ["N", 0.8373, 0.5032, 0.5872], ["N", 0.9989, 0.8368, 0.586], ["N", 0.997, 0.3359, 0.5857], ["Ga", 0.1669, 0.6673, 0.545], ["Ga", 0.3341, 0.0011, 0.5459], ["Ga", 0.1669, 0.1663, 0.5454], ["Ga", 0.3341, 0.5016, 0.5465], ["Ga", 0.4973, 0.8342, 0.5457], ["Ga", 0.5002, 0.3338, 0.546], ["Ga", 0.6658, 0.6643, 0.545], ["Ga", 0.8357, 0.0021, 0.5448], ["Ga", 0.6667, 0.1675, 0.5462], ["Ga", 0.8339, 0.4993, 0.5455], ["Ga", 0.0002, 0.8341, 0.5448], ["Ga", 0.9994, 0.3339, 0.5448], ["N", 0.0, 0.5, 0.5317], ["N", 0.1667, 0.8333, 0.5317], ["N", 0.0, 0.0, 0.5317], ["N", 0.1667, 0.3333, 0.5317], ["N", 0.3333, 0.6667, 0.5317], ["N", 0.3333, 0.1667, 0.5317], ["N", 0.5, 0.5, 0.5317], ["N", 0.6667, 0.8333, 0.5317], ["N", 0.5, 0.0, 0.5317], ["N", 0.6667, 0.3333, 0.5317], ["N", 0.8333, 0.6667, 0.5317], ["N", 0.8333, 0.1667, 0.5317], ["Ga", 0.0, 0.5, 0.4898], ["Ga", 0.1667, 0.8333, 0.4898], ["Ga", 0.0, 0.0, 0.4898], ["Ga", 0.1667, 0.3333, 0.4898], ["Ga", 0.3333, 0.6667, 0.4898], ["Ga", 0.3333, 0.1667, 0.4898], ["Ga", 0.5, 0.5, 0.4898], ["Ga", 0.6667, 0.8333, 0.4898], ["Ga", 0.5, 0.0, 0.4898], ["Ga", 0.6667, 0.3333, 0.4898], ["Ga", 0.8333, 0.6667, 0.4898], ["Ga", 0.8333, 0.1667, 0.4898], ["N", 0.1667, 0.6667, 0.4761], ["N", 0.3333, 1.0, 0.4761], ["N", 0.1667, 0.1667, 0.4761], ["N", 0.3333, 0.5, 0.4761], ["N", 0.5, 0.8333, 0.4761], ["N", 0.5, 0.3333, 0.4761], ["N", 0.6667, 0.6667, 0.4761], ["N", 0.8333, 1.0, 0.4761], ["N", 0.6667, 0.1667, 0.4761], ["N", 0.8333, 0.5, 0.4761], ["N", 0.0, 0.8333, 0.4761], ["N", 1.0, 0.3333, 0.4761], ["Ga", 0.1667, 0.6667, 0.4341], ["Ga", 0.3333, 1.0, 0.4341], ["Ga", 0.1667, 0.1667, 0.4341], ["Ga", 0.3333, 0.5, 0.4341], ["Ga", 0.5, 0.8333, 0.4341], ["Ga", 0.5, 0.3333, 0.4341], ["Ga", 0.6667, 0.6667, 0.4341], ["Ga", 0.8333, 1.0, 0.4341], ["Ga", 0.6667, 0.1667, 0.4341], ["Ga", 0.8333, 0.5, 0.4341], ["Ga", 0.0, 0.8333, 0.4341], ["Ga", 1.0, 0.3333, 0.4341], ["N", 0.0, 0.5, 0.4204], ["N", 0.1667, 0.8333, 0.4204], ["N", 0.0, 0.0, 0.4204], ["N", 0.1667, 0.3333, 0.4204], ["N", 0.3333, 0.6667, 0.4204], ["N", 0.3333, 0.1667, 0.4204], ["N", 0.5, 0.5, 0.4204], ["N", 0.6667, 0.8333, 0.4204], ["N", 0.5, 0.0, 0.4204], ["N", 0.6667, 0.3333, 0.4204], ["N", 0.8333, 0.6667, 0.4204], ["N", 0.8333, 0.1667, 0.4204], ["Ga", 0.0, 0.5, 0.3785], ["Ga", 0.1667, 0.8333, 0.3785], ["Ga", 0.0, 0.0, 0.3785], ["Ga", 0.1667, 0.3333, 0.3785], ["Ga", 0.3333, 0.6667, 0.3785], ["Ga", 0.3333, 0.1667, 0.3785], ["Ga", 0.5, 0.5, 0.3785], ["Ga", 0.6667, 0.8333, 0.3785], ["Ga", 0.5, 0.0, 0.3785], ["Ga", 0.6667, 0.3333, 0.3785], ["Ga", 0.8333, 0.6667, 0.3785], ["Ga", 0.8333, 0.1667, 0.3785], ["N", 0.1667, 0.6667, 0.3648], ["N", 0.3333, 1.0, 0.3648], ["N", 0.1667, 0.1667, 0.3648], ["N", 0.3333, 0.5, 0.3648], ["N", 0.5, 0.8333, 0.3648], ["N", 0.5, 0.3333, 0.3648], ["N", 0.6667, 0.6667, 0.3648], ["N", 0.8333, 1.0, 0.3648], ["N", 0.6667, 0.1667, 0.3648], ["N", 0.8333, 0.5, 0.3648], ["N", 0.0, 0.8333, 0.3648], ["N", 1.0, 0.3333, 0.3648], ["H", 0.3333, 1.0, 0.3429], ["H", 0.1667, 0.1667, 0.3429], ["H", 0.3333, 0.5, 0.3429], ["H", 0.5, 0.8333, 0.3429], ["H", 0.6667, 0.6667, 0.3429], ["H", 0.6667, 0.1667, 0.3429], ["H", 0.8333, 0.5, 0.3429], ["H", 0.0, 0.8333, 0.3429], ["H", 1.0, 0.3333, 0.3429], ["Ga", 0.9994, 0.4962, 0.9975], ["Ga", 0.165, 0.832, 0.9973], ["Ga", 0.0016, 0.996, 0.0021], ["Ga", 0.1603, 0.3256, 0.9997], ["Ga", 0.3303, 0.6615, 0.0029], ["Ga", 0.3295, 0.1617, 0.001], ["Ga", 0.4952, 0.4928, 0.9983], ["Ga", 0.6678, 0.8282, 0.0012], ["Ga", 0.4941, 0.9889, 0.0011], ["Ga", 0.6654, 0.3382, 0.001], ["Ga", 0.8334, 0.6666, 0.0007], ["Ga", 0.8299, 0.1642, 0.9984], ["N", 0.1646, 0.6665, 0.0127], ["N", 0.3315, 0.9942, 0.0137], ["N", 0.1659, 0.1648, 0.0151], ["N", 0.3302, 0.493, 0.0133], ["N", 0.5, 0.8287, 0.0153], ["N", 0.4961, 0.3298, 0.0138], ["N", 0.6603, 0.6584, 0.0137], ["N", 0.8334, 0.9984, 0.0132], ["N", 0.6611, 0.1643, 0.0118], ["N", 0.834, 0.4978, 0.0139], ["N", 0.0027, 0.8311, 0.0146], ["N", 0.9954, 0.3292, 0.0134], ["Ga", 0.1652, 0.6671, 0.0549], ["Ga", 0.3323, 0.9985, 0.0554], ["Ga", 0.1668, 0.1671, 0.056], ["Ga", 0.3332, 0.4982, 0.0553], ["Ga", 0.5003, 0.833, 0.0564], ["Ga", 0.4994, 0.3333, 0.0555], ["Ga", 0.6654, 0.665, 0.0554], ["Ga", 0.8337, 0.0004, 0.0553], ["Ga", 0.6662, 0.1666, 0.0549], ["Ga", 0.8344, 0.5, 0.0553], ["Ga", 0.0011, 0.8329, 0.0557], ["Ga", 0.9994, 0.3332, 0.0549], ["N", 0.0, 0.5, 0.0693], ["N", 0.1667, 0.8333, 0.0693], ["N", 0.0, 0.0, 0.0693], ["N", 0.1667, 0.3333, 0.0693], ["N", 0.3333, 0.6667, 0.0693], ["N", 0.3333, 0.1667, 0.0693], ["N", 0.5, 0.5, 0.0693], ["N", 0.6667, 0.8333, 0.0693], ["N", 0.5, 0.0, 0.0693], ["N", 0.6667, 0.3333, 0.0693], ["N", 0.8333, 0.6667, 0.0693], ["N", 0.8333, 0.1667, 0.0693], ["Ga", 0.0, 0.5, 0.1113], ["Ga", 0.1667, 0.8333, 0.1113], ["Ga", 0.0, 0.0, 0.1113], ["Ga", 0.1667, 0.3333, 0.1113], ["Ga", 0.3333, 0.6667, 0.1113], ["Ga", 0.3333, 0.1667, 0.1113], ["Ga", 0.5, 0.5, 0.1113], ["Ga", 0.6667, 0.8333, 0.1113], ["Ga", 0.5, 0.0, 0.1113], ["Ga", 0.6667, 0.3333, 0.1113], ["Ga", 0.8333, 0.6667, 0.1113], ["Ga", 0.8333, 0.1667, 0.1113], ["N", 0.1667, 0.6667, 0.125], ["N", 0.3333, 1.0, 0.125], ["N", 0.1667, 0.1667, 0.125], ["N", 0.3333, 0.5, 0.125], ["N", 0.5, 0.8333, 0.125], ["N", 0.5, 0.3333, 0.125], ["N", 0.6667, 0.6667, 0.125], ["N", 0.8333, 1.0, 0.125], ["N", 0.6667, 0.1667, 0.125], ["N", 0.8333, 0.5, 0.125], ["N", 0.0, 0.8333, 0.125], ["N", 1.0, 0.3333, 0.125], ["Ga", 0.1667, 0.6667, 0.1669], ["Ga", 0.3333, 1.0, 0.1669], ["Ga", 0.1667, 0.1667, 0.1669], ["Ga", 0.3333, 0.5, 0.1669], ["Ga", 0.5, 0.8333, 0.1669], ["Ga", 0.5, 0.3333, 0.1669], ["Ga", 0.6667, 0.6667, 0.1669], ["Ga", 0.8333, 1.0, 0.1669], ["Ga", 0.6667, 0.1667, 0.1669], ["Ga", 0.8333, 0.5, 0.1669], ["Ga", 0.0, 0.8333, 0.1669], ["Ga", 1.0, 0.3333, 0.1669], ["N", 0.0, 0.5, 0.1806], ["N", 0.1667, 0.8333, 0.1806], ["N", 0.0, 0.0, 0.1806], ["N", 0.1667, 0.3333, 0.1806], ["N", 0.3333, 0.6667, 0.1806], ["N", 0.3333, 0.1667, 0.1806], ["N", 0.5, 0.5, 0.1806], ["N", 0.6667, 0.8333, 0.1806], ["N", 0.5, 0.0, 0.1806], ["N", 0.6667, 0.3333, 0.1806], ["N", 0.8333, 0.6667, 0.1806], ["N", 0.8333, 0.1667, 0.1806], ["Ga", 0.0, 0.5, 0.2225], ["Ga", 0.1667, 0.8333, 0.2225], ["Ga", 0.0, 0.0, 0.2225], ["Ga", 0.1667, 0.3333, 0.2225], ["Ga", 0.3333, 0.6667, 0.2225], ["Ga", 0.3333, 0.1667, 0.2225], ["Ga", 0.5, 0.5, 0.2225], ["Ga", 0.6667, 0.8333, 0.2225], ["Ga", 0.5, 0.0, 0.2225], ["Ga", 0.6667, 0.3333, 0.2225], ["Ga", 0.8333, 0.6667, 0.2225], ["Ga", 0.8333, 0.1667, 0.2225], ["N", 0.1667, 0.6667, 0.2363], ["N", 0.3333, 1.0, 0.2363], ["N", 0.1667, 0.1667, 0.2363], ["N", 0.3333, 0.5, 0.2363], ["N", 0.5, 0.8333, 0.2363], ["N", 0.5, 0.3333, 0.2363], ["N", 0.6667, 0.6667, 0.2363], ["N", 0.8333, 1.0, 0.2363], ["N", 0.6667, 0.1667, 0.2363], ["N", 0.8333, 0.5, 0.2363], ["N", 0.0, 0.8333, 0.2363], ["N", 1.0, 0.3333, 0.2363], ["H", 0.3333, 1.0, 0.2581], ["H", 0.1667, 0.1667, 0.2581], ["H", 0.3333, 0.5, 0.2581], ["H", 0.5, 0.8333, 0.2581], ["H", 0.6667, 0.6667, 0.2581], ["H", 0.6667, 0.1667, 0.2581], ["H", 0.8333, 0.5, 0.2581], ["H", 0.0, 0.8333, 0.2581], ["H", 1.0, 0.3333, 0.2581], ["O", 0.6448, 0.8222, 0.9622], ["O", 0.3571, 0.6689, 0.9633], ["O", 0.5102, 0.0409, 0.6424], ["Sm", 0.1433, 0.3085, 0.8019], ["Si", 0.5916, 0.5372, 0.8862], ["Sm", 0.9752, 0.3858, 0.879], ["O", 0.2261, 0.3945, 0.7494], ["O", 0.463, 0.862, 0.7455], ["Sm", 0.6676, 0.2854, 0.7419], ["O", 0.5362, 0.6012, 0.8199], ["O", 0.8272, 0.0315, 0.7283], ["O", 0.2774, 0.3189, 0.8423], ["Si", 0.5725, 0.5301, 0.7332], ["Si", 0.445, 0.9825, 0.7304], ["O", 0.6583, 0.5152, 0.9165], ["O", 0.8227, 0.8627, 0.7894], ["O", 0.9332, 0.344, 0.678], ["Sm", 0.1147, 0.6741, 0.8165], ["O", 0.6759, 0.6991, 0.878], ["O", 0.4922, 0.255, 0.917], ["O", 0.1146, 0.3067, 0.8994], ["O", 0.5082, 0.0169, 0.898], ["O", 0.0592, 0.5167, 0.6373], ["O", 0.2997, 0.9146, 0.7129], ["Sm", 0.0655, 0.9509, 0.792], ["O", 0.1267, 0.6083, 0.7495], ["O", 0.2015, 0.5798, 0.8943], ["Si", 0.1723, 0.0117, 0.9476], ["Si", 0.9892, 0.8257, 0.6507], ["Si", 0.8487, 0.1486, 0.7525], ["O", 0.7245, 0.64, 0.7202], ["O", 0.9932, 0.8212, 0.6851], ["O", 0.708, 0.8588, 0.8368], ["Sm", 0.8253, 0.079, 0.8184], ["O", 0.1454, 0.3132, 0.9608], ["O", 0.4289, 0.4858, 0.8938], ["Sm", 0.0921, 0.1138, 0.8709], ["Sm", 0.3146, 0.2321, 0.7423], ["Si", 0.9967, 0.2664, 0.659], ["O", 0.2348, 0.5487, 0.81], ["O", 0.3134, 0.1375, 0.9623], ["O", 0.1746, 0.8667, 0.9566], ["Sm", 0.9752, 0.1369, 0.9342], ["Sm", 0.0864, 0.7588, 0.7264], ["Si", 0.1848, 0.6017, 0.6607], ["O", 0.5161, 0.2023, 0.822], ["O", 0.522, 0.8122, 0.7957], ["O", 0.1369, 0.8444, 0.6384], ["O", 0.837, 0.6827, 0.9631], ["O", 0.6562, 0.3611, 0.9602], ["O", 0.5683, 0.0871, 0.7085], ["O", 0.2084, 0.8159, 0.8605], ["Sm", 0.8887, 0.5764, 0.9337], ["Sm", 0.3192, 0.0045, 0.6675], ["O", 0.9497, 0.7083, 0.7995], ["O", 0.005, 0.5041, 0.9589], ["Sm", 0.3282, 0.6326, 0.7666], ["O", 0.4883, 0.9448, 0.9605], ["O", 0.8526, 0.684, 0.6391], ["O", 0.965, 0.1623, 0.7744], ["O", 0.0593, 0.2182, 0.6858], ["Sm", 0.2892, 0.8156, 0.9066], ["Sm", 0.7945, 0.7038, 0.8328], ["O", 0.2494, 0.1378, 0.6966], ["Sm", 0.6778, 0.8428, 0.7569], ["Sm", 0.6449, 0.9066, 0.8813], ["Sm", 0.4769, 0.0077, 0.8005], ["Si", 0.5006, 0.8055, 0.9512], ["O", 0.8748, 0.0605, 0.8888], ["O", 0.9901, 0.8569, 0.8585], ["O", 0.1257, 0.3038, 0.6367], ["O", 0.9838, 0.3081, 0.8365], ["Sm", 0.7002, 0.212, 0.6694], ["Sm", 0.3065, 0.3361, 0.6692], ["O", 0.2346, 0.5017, 0.6767], ["O", 0.5574, 0.4093, 0.7569], ["O", 0.0294, 0.0825, 0.8249], ["O", 0.6067, 0.4456, 0.8597], ["Sm", 0.0891, 0.4369, 0.7168], ["O", 0.9789, 0.9621, 0.641], ["O", 0.0319, 0.0037, 0.963], ["O", 0.3258, 0.1765, 0.6401], ["O", 0.7001, 0.3719, 0.6999], ["O", 0.2481, 0.8771, 0.7962], ["O", 0.7716, 0.3008, 0.8998], ["O", 0.7062, 0.0901, 0.7723], ["O", 0.0921, 0.969, 0.7433], ["Sm", 0.0062, 0.0153, 0.7049], ["O", 0.5134, 0.62, 0.7491], ["O", 0.1263, 0.6507, 0.6878], ["O", 0.1527, 0.0438, 0.9146], ["O", 0.467, 0.4472, 0.9575], ["O", 0.4506, 0.7516, 0.8505], ["Si", 0.5501, 0.387, 0.9383], ["O", 0.6845, 0.3651, 0.6407], ["Sm", 0.2829, 0.4782, 0.9304], ["Sm", 0.6832, 0.5256, 0.6728], ["Si", 0.5506, 0.7533, 0.8251], ["O", 0.4496, 0.0989, 0.754], ["O", 0.4779, 0.7746, 0.9173], ["Sm", 0.4602, 0.3595, 0.8154], ["O", 0.505, 0.4997, 0.643], ["O", 0.8779, 0.2952, 0.739], ["O", 0.3173, 0.7179, 0.6414], ["O", 0.0495, 0.7425, 0.9051], ["O", 0.8535, 0.1602, 0.6402], ["O", 0.8095, 0.1527, 0.959], ["O", 0.9557, 0.5999, 0.8565], ["Si", 0.0465, 0.7572, 0.8709], ["Sm", 0.5827, 0.2088, 0.8688], ["O", 0.2711, 0.2036, 0.7881], ["Sm", 0.3061, 0.5232, 0.8591], ["Sm", 0.6268, 0.1591, 0.9359], ["O", 0.4722, 0.4333, 0.7067], ["O", 0.6405, 0.0633, 0.8433]]}, "definitions": "The barrier for holes is the channel's valence edge less the insulator's, and that for electrons is the insulator's conduction edge less the channel's. By our own rule, the glass's valence edge passes over one filled level for every 20 anions, which in oxides usually puts it 0.2 to 0.7 eV under the highest, and with nitrogen can put it further. Its conduction edge passes over up to as many empty levels that are spread over fewer than ten atoms.", "run_times": ["r²SCAN and HSE06 on the channel's crystal in our DFT code (4 atoms): 11 s on 16 vCPUs (Intel Xeon).", "melt, quench and vibrations of the glass with PET-MAD, 6 runs (98 atoms): 965 to 2,039 s each on 4 vCPUs (AMD EPYC, Intel Xeon).", "r²SCAN relaxation of the glass in our DFT code, 6 runs (98 atoms): 148 to 1,023 s each on 16 vCPUs (Intel Xeon).", "levels of the glass in our DFT code, once with HSE06 and twice with dielectric-dependent PBE0, 6 runs (98 atoms): 251 to 638 s each on 16 vCPUs (Intel Xeon).", "melt and quench of the insulator on the channel with PET-MAD, 10 runs (283 atoms): 1,147 to 3,467 s each on 16 vCPUs (AMD EPYC).", "r²SCAN relaxation of the stack in our DFT code, 10 runs (373 atoms): 385 to 1,475 s each on 16 vCPUs (AMD EPYC, Intel Xeon)."]}